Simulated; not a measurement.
{"formula": "Ag2BiSbSe4", "space_group": "Imma", "property": "point defect", "of": {"defect": "Sr on Ag's site", "site": ["Ag", "4a", 0, 0, 0]}, "method": {"name": "HSE06 supercell at one k-point, with the atoms held where r²SCAN left them after a search in PBEsol, and corrected for its size", "program": "VASP 6.6.1, with our DFT code for the band gap and the permittivities, and pydefect 0.10.1 for the correction"}, "notes": ["Only the nearest neighbours are listed, so longer bonds may be left out.", "A shallow level's depth isn't the hybrid's own, since the model takes its mass and permittivity from the study in r²SCAN.", "The remaining notes are on the crystal's structure and ground state.", "r²SCAN puts Cu's and Ag's filled d levels too high, so such a compound's gap is typically 0.6 to 1.1 eV too narrow, and can close."], "caution": "Some of these results are doubtful; see the notes after them.", "structure": {"cell": {"a": 8.181, "b": 8.224, "c": 11.604}, "sites": [["Ag", "4a", 0, 0, 0], ["Ag", "4c", 0.25, 0.25, 0.25], ["Bi", "4b", 0, 0, 0.5], ["Sb", "4d", 0.25, 0.25, 0.75], ["Se", "8h", 0, 0.0015, 0.246], ["Se", "8i", 0.2419, 0.25, 0.0007]], "relaxed_in": "r²SCAN", "starting_structure": "a calculated one from the Alexandria database"}, "values": {"host_band_gap_eV": 0.66, "stable_charges": [1, 0], "further_charges_may_be_stable": true, "transition_levels": [{"charges": "+1/0", "above_valence_band_eV": 0.66, "below_conduction_band_eV": 0.0, "kind": "shallow donor"}]}, "ground_state": {"method": "r²SCAN", "program": "our DFT code", "energy_above_hull_meV_per_atom": 18, "magnetic_order": "none"}, "notes_on_the_results": {"notes": ["Charges from +1 to −1 were calculated, in a supercell of 64 atoms whose images lie 11.6 Å apart. There, at one mean-value k-point, away from Γ, VASP relaxed ten defect structures with PBEsol, and then, with r²SCAN, the best at each charge that the defect held. A relaxation stops, often at its first step in the second functional, once it is predicted to gain under 4 meV more in the first or 8 meV in the second, and that gain is counted. One that runs out of steps may have up to 50 meV left. The size correction (after Kumagai and Oba) uses a static permittivity of 80 to over 200 by axis. Of two sites it is on the one that is lowest at a charge of +1, by 0.08 eV in PBEsol. Its other charges were started only there, and on another site its levels may differ.", "VASP then ran HSE06 on two of the defect's structures and on the perfect cell, with the atoms held. Those are the states that were stable in r²SCAN or might become so, and the hybrid hasn't tested any other charge. The valence-band top is the perfect cell's highest level, moved by r²SCAN's step from its k-point to the true top, and the gap of 0.7 eV is HSE06's by our DFT code. These values leave out spin–orbit coupling, which narrows the ground state's gap by 0.08 eV.", "As the Fermi level rises through the gap, the defect's charge goes from +1 to 0. (+1/0) is shallow: no deeper state of its electron was found, and a hydrogen-like model with a calculated band mass of 0.22 free-electron masses binds it by under 0.01 eV. No negative state was found to be stable in the gap.", "Counting from the valence-band top, the study from r²SCAN's energies, in the same gap, has (+1/0) shallow, under 0.01 eV from the conduction-band bottom by a hydrogen-like model.", "At a charge of +1, it has 6 Se at 2.97 Å, where Ag had 6 Se at 2.85 Å.", "In HSE06 some of the charge is in a band at a charge of 0, so that state is left out.", "At a charge of −1 the extra electrons spread widely from each of the search's usual starting structures that settled in PBEsol, whose conduction band lies too low. So three distorted starting structures were relaxed again at a k-point where that band lies 0.56 eV higher. The lowest structure that kept those electrons localised wasn't the best at that charge back at the usual k-point. A DX centre isn't ruled out.", "These further numbers aren't settled. A state at a charge of 0 isn't counted, since some of the charge is in a band. If it is counted, then by HSE06's own states, at +1 and 0, (+1/0) lies 0.33 eV inside the conduction band. The energy of so spread an electron depends on the cell. At its one k-point, the perfect crystal's lowest empty level lies 0.40 eV above the conduction-band bottom, and the electron gains up to 0.08 eV by exchange with itself."], "on_the_method": {"known_error": "Twenty donors' levels were 0.13 eV from measured ones on average, but the eight deeper than 0.1 eV were 0.3 off and the worst 1.2."}}, "run_times": {"this_property": ["Our DFT code, HSE06 single point with band energies (16 atoms, 48 k-points, bands at 9 k-points): 6.2 min on 16 vCPUs (Intel Xeon).", "Our DFT code, HSE06 single point (16 atoms, 48 k-points): 3.6 min on 16 vCPUs (Intel Xeon).", "Our DFT code, r²SCAN single point with band energies (16 atoms, 48 k-points, bands at 4 k-points): 32 s on 4 vCPUs (Intel Xeon).", "Our DFT code, r²SCAN DFPT Γ-point phonons, permittivity and Born charges with their ground state (16 atoms, 72 k-points, 7×7×7 k-mesh for the density and further k-points of its own for the field's response): 9.0 min on 16 vCPUs (Intel Xeon).", "Our DFT code, r²SCAN DFPT Γ-point phonons with their ground state (16 atoms, 6×6×6 k-mesh): 6.0 min on 16 vCPUs (Intel Xeon).", "pydefect, finite-size charge corrections, 11 runs: 2 to 3 s each on 4 vCPUs (AMD EPYC), summing to 27 s.", "Its runs, timed or not, include those on the perfect crystal, and the semilocal search for the defect's structures."]}}